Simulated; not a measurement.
{"formula": "C8H10O2", "space_group": "P2_1/c", "property": "Bader charges", "method": {"name": "r²SCAN+rVV10, with Bader's analysis of the density", "program": "our DFT code", "known_error": "In our tests on over 100 crystals, our DFT code's and VASP's mean charges of an element differed by 0.01 e in the median, and by about 0.3 e at most, in perchlorates, where our DFT code's match a calculation with all the electrons."}, "notes": ["Sites are numbered by element in the order of the structure's list, and are given only where an element's atoms differ by 0.05 e or more.", "A Bader charge is not an oxidation state: in a salt it's usually smaller, and in an alloy it also counts how the atoms share the space.", "Our own script averages the atoms' charges, and gives any maximum of the density on a bond between two like atoms of a non-metal or metalloid to those atoms.", "The remaining notes are on the crystal's structure and ground state.", "In a crystal of molecules, the gap in r²SCAN+rVV10 was typically 35 to 45% narrower than by G₀W₀ in our tests."], "structure": {"cell": {"a": 14.832, "b": 4.24, "c": 10.421, "beta": 95.21}, "sites": [["C", "4e", 0.0813, 0.1389, 0.3805], ["C", "4e", 0.141, 0.2559, 0.2819], ["C", "4e", 0.2348, 0.1224, 0.2918], ["C", "4e", 0.2628, 0.565, 0.7003], ["C", "4e", 0.2961, 0.2246, 0.4067], ["C", "4e", 0.357, 0.6913, 0.7012], ["C", "4e", 0.3913, 0.1112, 0.4044], ["C", "4e", 0.4185, 0.5762, 0.8129], ["H", "4e", 0.0362, 0.6923, 0.0589], ["H", "4e", 0.105, 0.2081, 0.1877], ["H", "4e", 0.1433, -0.0132, 0.7919], ["H", "4e", 0.2155, 0.6302, 0.6186], ["H", "4e", 0.2682, 0.1453, 0.4954], ["H", "4e", 0.2949, 0.0163, 0.9133], ["H", "4e", 0.3556, 0.5493, 0.2004], ["H", "4e", 0.3854, 0.6312, 0.6103], ["H", "4e", 0.44, 0.1899, 0.482], ["H", "4e", 0.4887, 0.6502, 0.816], ["O", "4e", 0.0022, 0.2189, 0.8741], ["O", "4e", 0.1033, 0.5694, 0.9596]], "relaxed_in": "r²SCAN+rVV10", "starting_structure": "a measured one from the Crystallography Open Database"}, "values": {"mean_charges_e": {"C": 0.18, "H": 0.1, "O": -1.25}, "charges_of_unlike_sites_e": {"C1": 1.65, "C2": 0.0, "C3": -0.03, "C4": -0.06, "C5": 0.01, "C6": 0.02, "C7": -0.07, "C8": -0.07, "H1": 0.65, "H2": 0.07, "H3": 0.08, "H4": 0.04, "H5": 0.04, "H6": 0.03, "H7": 0.03, "H8": 0.02, "H9": 0.03, "H10": 0.04}, "mean_basin_volumes_Å3": {"C": 9.1, "H": 5.8, "O": 16.6}}, "ground_state": {"method": "r²SCAN+rVV10", "program": "our DFT code", "energy_above_hull_meV_per_atom": 163, "magnetic_order": "none"}, "notes_on_the_results": {"notes": ["The remaining notes are on the crystal's structure and ground state.", "Its volume ends 7% smaller than in the measured structure from which it began. The calculation leaves out thermal and zero-point expansion."]}, "run_times": {"this_property": ["Our DFT code, r²SCAN+rVV10 single point with Bader charges (80 atoms, 60 k-points): 39 s on 16 vCPUs (Intel Xeon)."]}}